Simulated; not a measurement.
{"formula": "Li5V2N5", "space_group": "C2/m", "property": "relaxed structure and formation energy", "method": {"name": "r²SCAN", "program": "dft", "known_error": "On compounds other than oxides and halides in our tests, it missed measured formation enthalpies by 0.06 eV per atom and volumes by 1.6% on average. Its competing phases and elements may have used any of our builds. Put on one zero, their energies agreed within 0.13 meV per atom in nine of ten, but about one magnetic run in fifty ended in another state."}, "notes": ["A learned potential took the relaxation's first steps, and DFT finished it. No distortion of lower symmetry was looked for, except any that an order of spins or orbitals brings, so the crystal may be unstable against one.", "The hull is built from a list of measured and predicted phases of these elements, in the same method. Most of those were relaxed by a learned potential and then loosely by DFT, which in a few left the potential's cell as it was.", "In our tests the cohesive energies of 22 transition metals missed by 0.4 eV per atom on average, and a compound carries its elements' errors in proportion.", "A label such as Li1 counts that element's sites, in the structure's order.", "The formation energy is relative to bcc Li, bcc V and N₂ molecules.", "Our list of phases has no other structure of this formula, so none was compared.", "The gap in r²SCAN is typically 20 to 30% too narrow, by our tests."], "structure": {"cell": {"a": 9.901, "b": 3.042, "c": 8.229, "beta": 108.44}, "sites": [["Li", "2a", 0, 0, 0], ["Li", "4i", 0.1579, 0, 0.5648], ["Li", "4i", 0.2436, 0, 0.8814], ["V", "4i", 0.46, 0, 0.7057], ["N", "2d", 0, 0.5, 0.5], ["N", "4i", 0.149, 0, 0.2983], ["N", "4i", 0.3951, 0, 0.1176]], "relaxed_in": "r²SCAN", "before_relaxation": {"source": "a calculated one from the Alexandria database", "space_group": "C2/m", "cell": {"a": 9.969, "b": 3.062, "c": 8.308, "beta": 108.15}, "sites": [["Li", "2a", 0, 0, 0], ["Li", "4i", 0.1585, 0, 0.5653], ["Li", "4i", 0.2449, 0, 0.8804], ["V", "4i", 0.4595, 0, 0.7052], ["N", "2d", 0, 0.5, 0.5], ["N", "4i", 0.15, 0, 0.298], ["N", "4i", 0.3953, 0, 0.1178]]}}, "values": {"formation_energy_eV_per_atom": -0.954, "energy_above_hull_meV_per_atom": 45, "cohesive_energy_eV_per_atom": 4.39, "band_gap_eV": 1.61, "gap_is_direct": false, "least_direct_gap_eV": 2.02, "density_g_per_cm3": 2.92, "volume_Å3_per_atom": 9.8, "magnetic_order": "none", "dimensions_of_bonding": 3, "is_polar": false, "nearest_neighbours_Å": {"V–N": 1.69, "Li–N": 2.05}, "neighbours": {"Li1": "6 N (4 at 2.23 and 2 at 2.43 Å) [LiN₆ octahedron, angles 77 to 103°]", "Li2": "5 N (2 at 2.12, 1 at 2.17 and 2 at 2.42 Å) [distorted LiN₅ square pyramid]", "Li3": "5 N (3 at 2.05 and 2 at 2.57 Å) and 3 Li (2 at 2.45 and 1 at 2.47 Å)", "V": "4 N (1 at 1.69 and 3 at 1.86 Å), 8 Li at 2.64 to 2.99 Å and 2 V at 3.04 Å [VN₄ tetrahedron, uneven bonds, angles 106 to 115°]", "N1": "2 V at 1.86 Å (180° apart) and 4 Li at 2.12 Å", "N2": "2 V at 1.86 Å (110° apart) and 6 Li at 2.17 to 2.57 Å", "N3": "1 V at 1.69 Å and 5 Li (3 at 2.05 and 2 at 2.23 Å)"}, "lowest_mixture_of_other_formulas": [{"formula": "Li4VN3", "space_group": "Ibca", "share_of_atoms": 0.667, "formation_energy_eV_per_atom": -0.991, "structure_is_by_analogy": true}, {"formula": "LiVN2", "space_group": "Pna2_1", "share_of_atoms": 0.333, "formation_energy_eV_per_atom": -1.018, "structure_is_from": "the Materials Project"}], "energy_above_that_mixture_meV_per_atom": 45}, "notes_on_the_results": {"notes": ["Through its 6 N, Li1 shares edges with 8 Li and 4 V, and corners with 10 Li (Li–N–Li 127 to 156°). Through its 5 N, Li2 shares edges with 6 Li and 3 V, and corners with 9 Li (Li–N–Li 103 to 180°) and 4 V. Through its 5 N, Li3 shares edges with 8 Li and 1 V, and corners with 6 Li (Li–N–Li 103 to 156°) and 5 V. Through its 4 N, V shares edges with 6 Li, and corners with 9 Li and 3 V (V–N–V 110 to 180°).", "The relaxed crystal is itself among the listed phases, one from Alexandria.", "No moments survive from a start with parallel spins.", "The band gap is indirect, from a point near k = (0.41, 0, −0.34) to a point near k = (0.99, 0.39, 0). The least direct gap lies at a point near k = (0.76, 0.39, 0.04). Here k is in the reciprocal axes of the conventional cell."]}, "run_times": {"relaxation_and_ground_state": ["The learned potential PET-OMat, first guess at the structure, which DFT may not use (12 atoms): 12 s on 4 vCPUs (AMD EPYC).", "r²SCAN single point (12 atoms, 96 k-points, spin-polarised): 3 s on one H100 GPU.", "r²SCAN single point (12 atoms, 400 k-points): 4 s on 16 vCPUs (AMD EPYC).", "r²SCAN relaxation (12 atoms, 96 k-points, 6 steps): 9 s on 4 vCPUs (Intel Xeon 6975P-C).", "r²SCAN single point with band energies, 3 runs (12 atoms, 96 k-points): from 8 s (bands at 33 k-points) to 15 s (bands at 15 k-points) on 4 vCPUs, summing to 33 s.", "r²SCAN single point with band energies (12 atoms, 96 k-points, bands at 26 k-points): 6 s on 16 vCPUs (Intel Xeon).", "Together these used 6.3 vCPU-minutes and 3 s of an H100."]}}